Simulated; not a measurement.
{"formula": "BaY3F11", "space_group": "Pmma", "property": "band gap", "method": {"name": "HSE06, without phonons or spin–orbit coupling, but for the values that name the coupling", "program": "dft"}, "notes": ["HSE06's band edges were sought on its k-mesh, at points where the ground state's bands lie at or near their edges, and where its own levels pointed to a narrower gap. So a place that symmetry doesn't fix is usually taken from those bands, and is only rough.", "Coordinates of k are in the reciprocal axes of the conventional cell."], "structure": {"cell": {"a": 8.695, "b": 4.372, "c": 16.075}, "sites": [["Ba", "2e", 0.25, 0, 0.4852], ["Y", "2a", 0, 0, 0], ["Y", "4i", 0.0006, 0, 0.27], ["F", "2b", 0, 0.5, 0], ["F", "2e", 0.25, 0, 0.2895], ["F", "2e", 0.25, 0, 0.7336], ["F", "2e", 0.25, 0, 0.989], ["F", "2f", 0.25, 0.5, 0.4217], ["F", "4i", 0.0217, 0, 0.1348], ["F", "4i", 0.0247, 0, 0.596], ["F", "4j", 0.0069, 0.5, 0.7351]], "relaxed_in": "r²SCAN", "starting_structure": "a calculated one from the Alexandria database"}, "values": {"band_gap_eV": 7.74, "gap_type": "indirect", "valence_top_at": "near k = (0.06, 0.26, 0.08)", "conduction_bottom_at": "Γ", "least_direct_gap_eV": 7.86, "least_direct_gap_at": "Γ", "band_gap_with_spin_orbit_eV": 7.71}, "ground_state": {"method": "r²SCAN", "program": "dft", "energy_above_hull_meV_per_atom": 150, "band_gap_eV": 6.53, "magnetic_order": "none"}, "notes_on_the_results": {"notes": ["The gap with spin–orbit coupling is HSE06's, less the 0.03 eV that the coupling takes from the gap in r²SCAN on this structure.", "The remaining notes are on the crystal's structure and ground state.", "Another structure of this formula, one from the Materials Project in space group P-1, lies 102 meV per atom below the crystal."], "on_the_method": {"known_error": "In our tests on 19 halides to which it gave over 6 eV, HSE06 was 2 eV narrower than the measured gap on average."}}, "run_times": {"this_property": ["HSE06 single point with band energies (30 atoms, 18 k-points, bands at 7 k-points): 35 s on 32 vCPUs (Intel Xeon).", "r²SCAN+SOC single point with band energies (30 atoms, 16 k-points, with a search for the band edges over many further k-points): 25 s on 16 vCPUs (AMD EPYC).", "Together these used 25 vCPU-minutes.", "Of these, the runs added for a study of the band edges with spin–orbit coupling (methods run: r²SCAN+SOC) used 6.7 vCPU-minutes.", "A calculation may also rest on runs that weren't added for it."]}}